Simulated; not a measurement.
{"formula": "Pt3Cu4Au", "space_group": "I4/mmm", "property": "Mössbauer parameters", "of": {"nucleus": "197Au"}, "method": {"name": "r²SCAN", "program": "dft", "known_error": "Those of linear gold(I) were 11 to 38% too small, and those of square-planar gold(III) up to 1.9 mm/s off, most of all where the measured one is near zero."}, "notes": ["Spin–orbit coupling is left out, which can move the gradients at and beside Pt and Au. In our tests it moved some heavy elements' by next to nothing, and Bi's in Bi₂Se₃ by over half."], "values": {"sites": {"Au": {"isomer_shift_mm_per_s": null, "quadrupole_splitting_mm_per_s": 1.52, "Vzz_1e21_V_per_m2": 14.3, "asymmetry": 0, "Vzz_axis": "along c"}}}, "structure": {"cell": {"a": 3.939, "c": 14.119}, "sites": [["Pt", "2a", 0, 0, 0], ["Pt", "4e", 0, 0, 0.2492], ["Cu", "8g", 0, 0.5, 0.1267], ["Au", "2b", 0, 0, 0.5]], "relaxed_in": "r²SCAN", "starting_structure": "a calculated one from the Alexandria database"}, "ground_state": {"method": "r²SCAN", "program": "dft", "energy_above_hull_meV_per_atom": 13, "magnetic_order": "none"}, "notes_on_the_results": {"notes": ["The parameters are for atoms at rest. Velocities are for the γ ray of 77.3 keV. The splitting has the sign of eQVzz, for the ground level's tabulated quadrupole moment Q of +547 mb (Stone, IAEA, INDC(NDS)-0833, 2021).", "At Au the isomer shift comes out as +1.48 mm/s.", "By Löwdin's projections in the DFT code, Au's d orbitals hold 9.72 electrons, and dxy + dx²−y² − (dxz + dyz)/2 − dz² is −0.04, with z along the axis of Vzz. These counts move charge from anions to cations, so they compare only between sites with like neighbours, and to about 0.03 electron. A positive imbalance makes Vzz more positive, but uneven p orbitals, which aren't counted, often outweigh it.", "The isomer shift is against a source in Pt, from the density at the nucleus by a straight line that is fitted to the measured shifts of 12 sites. It misses those by nearly a fifth of their range, so the shift isn't given as a value.", "The remaining notes are on the crystal's structure and ground state.", "Spin–orbit coupling takes the ground state's density of states at the Fermi level from 0.36 to 0.44 per eV per atom."]}, "run_times": {"this_property": ["r²SCAN single point with electric field gradients (8 atoms, 3,888 k-points): 83 s on 4 vCPUs (Intel Xeon).", "r²SCAN single point with electric field gradients on a coarser k-mesh as a check (8 atoms, 1,728 k-points): 58 s on 4 vCPUs (Intel Xeon).", "r²SCAN single point (8 atoms, 800 k-points): 23 s on 4 vCPUs (AMD EPYC).", "Together these used 11 vCPU-minutes."]}}